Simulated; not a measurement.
{"formula": "Ni12IrGe3", "space_group": "P4/mmm", "property": "magnetic moments under pressure", "method": {"name": "r²SCAN, from cells of slightly less and more volume with the shape and atoms relaxed, at 0 K", "program": "dft", "known_error": "In our tests of r²SCAN on three strongly magnetic metals, the net moment's fall with pressure was within 12% of the measured one in two of them, but three times too small in YFe₂, and in 29 crystals whose d ln m/d ln V was 1 or more, another meta-GGA found no magnetic order in half, and typically differed by a factor of two in the rest."}, "notes": ["The values leave out spin–orbit coupling.", "The remaining notes are on the crystal's structure and ground state.", "The magnetic orders were compared without spin–orbit coupling, which is strong on Ir, and can change which is lowest.", "r²SCAN can give a metal moments that are too large, or that the real one lacks, and can choose the wrong order."], "caution": "The crystal's structure or ground state is in some doubt; see the notes after the results.", "values": {"log_moment_slope_with_log_volume": 2.26, "hydrostatic_bulk_modulus_GPa": 217}, "structure": {"cell": {"a": 3.553, "c": 14.195}, "sites": [["Ni", "1a", 0, 0, 0], ["Ni", "1b", 0, 0, 0.5], ["Ni", "2g", 0, 0, 0.2526], ["Ni", "4i", 0, 0.5, 0.1277], ["Ni", "4i", 0, 0.5, 0.3761], ["Ir", "1c", 0.5, 0.5, 0], ["Ge", "1d", 0.5, 0.5, 0.5], ["Ge", "2h", 0.5, 0.5, 0.253]], "relaxed_in": "r²SCAN", "starting_structure": "a calculated one from the Alexandria database"}, "ground_state": {"method": "r²SCAN", "program": "dft", "energy_above_hull_meV_per_atom": 35, "magnetic_order": "ferromagnetic", "kind_of_order_is_decided_in_this_method": false}, "notes_on_the_results": {"notes": ["With 2% less and more volume (steps of 0.02 in ln V), and the shape and atoms relaxed, in the same magnetic order, the pressure changes by +4.56 and −4.11 GPa, which is a bulk modulus of 217 GPa. Each 1% of volume changes a by 0.34% and c by 0.33%.", "The integral of the spin density's size, which is 0.35 μB per atom, changes by −4.36% when squeezed and by +4.68% when stretched, so d ln m/d ln V is 2.26. The net moment changes by −0.188 and +0.202 μB per formula unit.", "The remaining notes are on the crystal's structure and ground state.", "The magnetic order is undecided, since the lowest states are too close to rank with confidence."]}, "run_times": {"this_property": ["r²SCAN relaxation in a fixed cell, 7 runs (16 atoms, 484 k-points, spin-polarised): from 37 s (3 steps) to 72 s (4 steps) on 16 vCPUs (Intel Xeon), summing to 6.2 min."]}}